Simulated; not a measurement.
{"material": "Hf₂Si on 6H-SiC(0001)", "family": "contacts to silicon carbide", "design": {"semiconductor": "6H-SiC", "face": "(0001)", "contact": "Hf2Si"}, "name": "Hf₂Si on 6H-SiC(0001)", "semiconductor": "6H-SiC", "semiconductor_face": "(0001)", "contact": "Hf2Si", "contact_structure": "CuAl₂ type", "contact_space_group": "I4/mcm", "spin": "none, so any magnetic order is left out", "terminating_element": null, "segregated_element": null, "method": "Periodic cells of alternating semiconductor and contact, each with two interfaces and its own orientation of the contact, which takes the strain. The learned potential PET-MAD chose each cell's endings and arrangement. Our DFT code then relaxed all but the semiconductor's middle in r²SCAN (PAW, 480 eV). A barrier joins r²SCAN's Fermi level to the bulk's HSE06 band edges through the electrostatic potential in that middle, with spin–orbit coupling in the valence edge. It is the named face's, and the interface energy is the mean of that face's and the opposite one's. The interface energy is against the bulk semiconductor and the strained contact, whose strain energy is the learned potential's, at the chemical potentials given, which are in the middle of any range that is left free, and against the pure element for any added atoms. That with no reservoir has each cell at the potentials that favour it least, of those that the two crystals allow. A relaxation has settled once its forces are under 0.12 eV/Å and the next step promises under 0.03 eV, or once they are under 0.35 eV/Å and two steps have gained under 0.03 eV.", "check_against_measurements": {"summary": "This method failed its comparison with measurements on such contacts. Against 8 published barriers of cleanly laid or reacted contacts on bare 6H-SiC, it was 0.39 eV off (root mean square), and 0.18 eV too high on average. Seven more, on oxygen-covered 3C-SiC, were 0.71 eV too low. Over all 15, the difference between two contacts was 0.51 eV off, which is worse than the 0.41 eV of predicting none, and had the right sign in only 12 of 23 pairs that differ by 0.2 eV or more. Most compounds, and interface energies, are unchecked. The calculated gaps are 0.11 to 0.14 eV under the measured ones in Hara's thesis (Kyoto University). So these values are this method's, and aren't known to be a real contact's.", "properties": {}}, "notes": ["with one cell, the barrier is that of the arrangement found, and another search could give a different one", "on this polar face the barrier is rough, as the potential's slope in the semiconductor's middle is followed in a straight line to the face", "every interface is clean and at 0 K; the search lets the outer 3 to 4 Å of each crystal mix, which for a reactive metal can take up most or all of the contact, as that may be only 11 Å thick", "the search is short and can miss the lowest arrangement, and the barriers have no image lowering or band bending", "the k-mesh is shifted to leave out the zone's centre, so states at a band's very edge aren't sampled; a negative barrier means that the Fermi level lies in the band, and its size is rough", "VASP supplied the band edges' small steps from the k-mesh to the true extrema, and the spin–orbit shift", "the search could add or remove outer atoms, so the element that meets the contact needn't be the one that usually ends this face"], "electron_barrier_eV": 1.1, "hole_barrier_eV": 1.81, "hse06_band_gap_eV": 2.91, "interface_energy_J_per_m2": 1.6, "interface_energy_with_no_reservoir_J_per_m2": 1.72, "values_are": "means over the cells", "cells_without_a_result": 0, "barrier_standard_error_eV": 0.27, "barrier_standard_error_is": "from the 0.27 eV by which such a contact's cells usually scatter", "chemical_potentials_against_the_elements_eV": {"Si": -0.36, "C": -0.36, "Hf": -1.01}, "cells": [{"contact_face": "(110)", "contact_strains_percent": [3.0, -0.5], "area_angstrom2": 24.6, "formula": "C27Hf14Si33", "electron_barrier_eV": 1.1, "hole_barrier_eV": 1.81, "interface_energy_J_per_m2": 1.6, "rough_electron_barrier_at_the_opposite_face_eV": 0.71, "k_mesh": [6, 6, 1], "largest_force_eV_per_angstrom": 0.079, "relaxation_settled": true, "thickest_mixed_layer_angstrom": 0.0, "contact_atoms": 20, "contact_atoms_over_3.6_angstrom_from_the_semiconductors": 14, "structure_from_the_learned_potential": {"lattice_angstrom": [[0.0, 5.329, 0.0], [-4.615, -2.664, 0.0], [-2.295, -1.322, 37.998]], "species": ["Hf", "Hf", "Hf", "C", "C", "C", "Si", "Si", "Si", "C", "C", "C", "Si", "Si", "Si", "C", "C", "C", "Si", "Si", "Si", "C", "C", "C", "Si", "Si", "Si", "C", "C", "C", "Si", "Si", "Si", "C", "C", "C", "Si", "Si", "Si", "C", "C", "C", "Si", "Si", "Si", "C", "C", "C", "Si", "Si", "Si", "C", "C", "C", "Si", "Si", "Si", "Hf", "Hf", "Hf", "Si", "Si", "Hf", "Hf", "Hf", "Hf", "Si", "Si", "Hf", "Hf", "Hf", "Hf", "Si", "Si"], "cartesian_positions_angstrom": [[-1.53, 2.665, -13.235], [-4.606, 2.631, -12.014], [-3.095, 0.02, -12.014], [-3.108, -1.758, -10.406], [-1.538, 0.853, -10.405], [-4.591, 0.901, -10.39], [-0.047, 1.798, -9.748], [-1.543, 4.389, -9.748], [-3.032, 1.802, -9.746], [-1.54, 4.434, -7.868], [-0.007, 1.778, -7.867], [-3.072, 1.779, -7.867], [-3.078, -0.002, -7.238], [-4.616, 2.664, -7.237], [-1.539, 2.664, -7.218], [-3.078, -0.0, -5.351], [-0.001, -0.0, -5.351], [-1.54, 2.664, -5.34], [0.001, 1.776, -4.715], [-1.539, 4.442, -4.715], [-3.079, 1.775, -4.715], [0.0, 1.776, -2.831], [-1.538, 4.441, -2.831], [-3.077, 1.776, -2.831], [-1.538, 0.888, -2.204], [-3.077, -1.776, -2.204], [0.0, 3.553, -2.204], [-1.538, 0.888, -0.317], [-3.077, -1.776, -0.317], [0.0, 3.553, -0.317], [-3.077, 0.0, 0.314], [0.0, 0.0, 0.314], [-1.538, 2.664, 0.314], [-3.077, 0.0, 2.206], [0.0, 0.0, 2.206], [-1.538, 2.664, 2.206], [-1.538, 0.888, 2.831], [-3.077, -1.776, 2.831], [0.0, 3.553, 2.831], [-1.539, 0.892, 4.725], [-3.074, -1.776, 4.725], [-0.002, 3.552, 4.725], [0.005, 1.774, 5.345], [-1.538, 4.448, 5.345], [-3.082, 1.774, 5.347], [-1.539, -0.876, 7.242], [-4.606, -0.892, 7.243], [-3.085, 1.774, 7.245], [-1.536, 2.667, 7.823], [-4.617, 2.666, 7.885], [-3.077, 0.001, 7.886], [-1.538, 2.667, 9.686], [-0.006, 5.331, 9.808], [-3.08, -0.003, 9.808], [-3.026, 1.807, 10.37], [-1.543, 4.379, 10.392], [-0.057, 1.806, 10.393], [-4.582, 2.631, 12.396], [-3.09, 0.046, 12.397], [-1.528, 2.672, 13.433], [-1.528, 0.006, 14.612], [-3.837, -1.327, 14.612], [-3.835, 1.339, 15.387], [-2.255, 3.928, 16.89], [-0.801, 1.41, 16.892], [-3.834, 1.339, 18.332], [-3.834, -1.327, 19.196], [-1.527, 0.005, 19.196], [-1.525, 2.672, 20.049], [-4.558, 2.593, 21.5], [-3.106, 0.081, 21.501], [-1.524, 2.673, 23.005], [-1.521, 0.005, 23.783], [-3.832, -1.324, 23.784]]}, "structure_relaxed_in_r2scan": {"lattice_angstrom": [[0.0, 5.329, 0.0], [-4.615, -2.664, 0.0], [-2.336, -1.361, 37.949]], "species": ["Hf", "Hf", "Hf", "C", "C", "C", "Si", "Si", "Si", "C", "C", "C", "Si", "Si", "Si", "C", "C", "C", "Si", "Si", "Si", "C", "C", "C", "Si", "Si", "Si", "C", "C", "C", "Si", "Si", "Si", "C", "C", "C", "Si", "Si", "Si", "C", "C", "C", "Si", "Si", "Si", "C", "C", "C", "Si", "Si", "Si", "C", "C", "C", "Si", "Si", "Si", "Hf", "Hf", "Hf", "Si", "Si", "Hf", "Hf", "Hf", "Hf", "Si", "Si", "Hf", "Hf", "Hf", "Hf", "Si", "Si"], "cartesian_positions_angstrom": [[-1.485, 2.7, -13.335], [-4.561, 2.656, -12.004], [-3.045, 0.052, -12.004], [-3.11, -1.75, -10.38], [-1.53, 0.846, -10.382], [-4.598, 0.896, -10.415], [-0.04, 1.797, -9.753], [-1.54, 4.391, -9.753], [-3.023, 1.807, -9.76], [-1.542, 4.428, -7.866], [-0.013, 1.78, -7.866], [-3.077, 1.775, -7.873], [-3.081, -0.005, -7.243], [-4.621, 2.662, -7.243], [-1.543, 2.661, -7.223], [-3.08, -0.002, -5.35], [-0.003, -0.002, -5.35], [-1.543, 2.662, -5.338], [-0.002, 1.774, -4.717], [-1.541, 4.44, -4.717], [-3.081, 1.774, -4.716], [0.0, 1.776, -2.831], [-1.538, 4.441, -2.831], [-3.077, 1.776, -2.831], [-1.538, 0.888, -2.204], [-3.077, -1.776, -2.204], [0.0, 3.553, -2.204], [-1.538, 0.888, -0.317], [-3.077, -1.776, -0.317], [0.0, 3.553, -0.317], [-3.077, 0.0, 0.314], [0.0, 0.0, 0.314], [-1.538, 2.664, 0.314], [-3.077, 0.0, 2.206], [0.0, 0.0, 2.206], [-1.538, 2.664, 2.206], [-1.538, 0.888, 2.831], [-3.077, -1.776, 2.831], [0.0, 3.553, 2.831], [-1.538, 0.891, 4.719], [-3.074, -1.778, 4.719], [-0.002, 3.552, 4.719], [0.006, 1.774, 5.346], [-1.538, 4.447, 5.346], [-3.082, 1.773, 5.347], [-1.538, -0.878, 7.237], [-4.607, -0.892, 7.237], [-3.085, 1.772, 7.238], [-1.537, 2.666, 7.828], [-4.616, 2.666, 7.89], [-3.077, -0.001, 7.89], [-1.535, 2.666, 9.677], [-0.002, 5.331, 9.804], [-3.077, -0.001, 9.804], [-3.016, 1.814, 10.379], [-1.541, 4.369, 10.411], [-0.064, 1.812, 10.42], [-4.592, 2.617, 12.385], [-3.09, 0.054, 12.384], [-1.519, 2.668, 13.428], [-1.53, 0.004, 14.597], [-3.826, -1.331, 14.593], [-3.832, 1.337, 15.387], [-2.248, 3.924, 16.885], [-0.801, 1.407, 16.882], [-3.825, 1.338, 18.305], [-3.83, -1.328, 19.178], [-1.521, 0.005, 19.181], [-1.52, 2.67, 20.025], [-4.548, 2.587, 21.475], [-3.101, 0.092, 21.477], [-1.527, 2.659, 22.979], [-1.529, -0.002, 23.748], [-3.828, -1.332, 23.745]]}}], "notes_on_the_results": {"notes": ["the search could add or remove atoms at the chemical potentials given, as if from a reservoir, and the interface energy includes what that gained; had the two crystals been their only source, with pure elements left over, the same cells would give 1.72 J/m², or less if those elements reacted in turn"]}, "run_times": ["structure search with the learned potential PET-MAD, 4 runs (74 to 163 atoms): 497 to 1,065 s each on 16 vCPUs (AMD EPYC).", "r²SCAN relaxation in our DFT code (74 atoms): 82 s on 16 vCPUs (AMD EPYC).", "r²SCAN single point in our DFT code (74 atoms): 405 s on 16 vCPUs (Intel Xeon)."]}